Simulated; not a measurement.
{"film": "amorphous In–Ga–Zn oxide (In:Ga:Zn = 4:1:1)", "defect": "one H in an oxygen vacancy", "series": "Single H atoms in oxygen vacancies in amorphous In–Ga–Zn oxide (In:Ga:Zn = 4:1:1), from site to site", "method": "Plane-wave PAW DFT in our DFT code, at the one k-point (¼, ¼, ¼) and at the film's own fixed lattice. r²SCAN found the structures, with the middle of a smooth cutoff at 330 eV in the searches and then at 540 eV. HSE06, DD-PBE0 and HISS are single points at those structures, at 510 eV. DD-PBE0 has 1/ε∞ = 0.257 of exact exchange, by the film's calculated ε∞, and HISS is a double range-separated hybrid. An even number of electrons was relaxed without spin, and then tested for a lower magnetic state in r²SCAN, but in the hybrids only at saddles with a narrow gap. \"HSE06, relaxed\" is no single point, but has each structure converged again in HSE06. At each charge DFT relaxed starting structures about the site, and for a full shell that stayed there a learned potential proposed more. The lowest form at the site was taken, which needn't be the lowest in the cell. Where hops were searched, it then settled, step by step, into any lower minimum that it reaches with its electrons kept, either over less than 0.2 eV or, if that minimum is no hop away, by a way no higher than its lowest hop. Values are for the settled form unless they say otherwise. Only forms with the H on metal were searched, and a hydroxyl beside trapped electrons may lie lower. Further electrons count as the defect's if a metal within 4.2 Å of the H has a good share of them, so their trap may be a new bond beside it. Some starts at −1 moved metals or an O by 1 to 3 Å to make room for one, and how fast such a form arises is unknown. The learned potential followed up only the first round of those starts, and only where that gave a new or lower form. A formation energy has the Fermi level at the conduction edge, counts O from ½O₂ and H from ½H₂ at rest, and has Kumagai and Oba's correction for a charge's images. A level (q/q′) is the Fermi level at which those charges tie. Levels are counted from the same method's conduction edge in the perfect cell, with its atoms at rest, so a negative one is in the gap and a positive one in the band. That edge is at Γ, from a 2×2×2 mesh. Electrons that spread over more than a quarter of the atoms are the band's, and give no value. Atoms' shares and charges, lengths and harmonic wavenumbers are r²SCAN's. A free energy adds the ideal gas and three modes for each atom that comes or goes, and no other change in the film's vibrations or edges. To see whether the glass itself had relaxed, each full shell's form was undone, with any missing O put back in the best of up to 25 holes. A form one hop away wasn't, and may include such a gain. It's the end of one of the lowest few hops, and others may end lower. In, Ga and Zn count as bonded to O within 2.65, 2.35 and 2.5 Å, and to H within 2.45, 2.2 and 2.25. A bond to O is broken or made if it passes that by 0.15 Å on both sides. Coordinates are in Å from the O, the vacant site, the H or the middle of two H.", "film's_making": "The film is modelled by 7 cubic, periodic and stoichiometric cells of 174 atoms, with no surface and no hydrogen of their own. A learned potential cooled each from a melt, at 10 K/ps from 1,900 to 700 K, at no pressure. 1 more of this film's cells was dropped for beginning to crystallise. r²SCAN relaxed the cells to zero pressure, though a cube keeps a shear stress of about 1 GPa, and aged them: it put a vacancy (neutral, and +2) or a proton at each O, or a hydride beside each metal atom, relaxed, undid that and relaxed again, and kept any form that was over 0.04 eV lower with no O–O or metal–metal bond. A wider search can still find lower ones. A sputtered or ALD film isn't made so, and its structure may differ.", "known_errors": "At 34 sites r²SCAN's search was repeated with twice the effort and another seed. Of their 60 forms, 49 kept their energy within 0.05 eV. Seven came out lower, by up to 0.4 eV (about 30% of r²SCAN's gap), and four higher, by up to 0.75. Forms in five compositions were relaxed again in cells eight times as large, in r²SCAN at the lower cutoff and with no new search. Some bare vacancies then gave their electrons to the band, and fell by 0.4 to 1.5 eV (30% of r²SCAN's gap or more), so the small cell can hold forms that a film wouldn't. They were all three neutral ones whose filled level lay within 0.3 eV of the conduction edge, three of 13 from there to 0.7, and seven of nine at +1 within 0.6, but none of 13 deeper forms. With electrons kept at the defect, 39 levels moved by 0.05 eV (root mean square; 4% of that gap), and 81 formation energies by 0.06, but 20 others, in which more than five atoms move over 0.5 Å, by 0.18 (15%). At the same structures, 16 r²SCAN levels differed in VASP by 0.04 eV, and 40 formation energies by 0.07 (root mean squares; 3 and 5% of the gap). From each method's conduction edge, 29 levels lay on average 0.57 eV higher in r²SCAN than in the RPA with G₀W₀'s edge, and 0.40 higher in HSE06 (19 and 14% of G₀W₀'s gap). DD-PBE0's and HISS's differed from the RPA's by 2 and 5% of it (root mean squares), though their gaps are 17% wider. Those tests were made before starts that rearrange the film were added at −1. With about twice the starts, that form's energy then stayed within 0.05 eV at 11 of 16 sites, fell at two, by up to 0.7 eV (about half of r²SCAN's gap), and rose at three, by up to 0.5. In cells eight times as large, 20 forms with two electrons trapped beside one H were relaxed again too. Five of the nine whose filled level lay over r²SCAN's conduction edge or within 0.3 eV of it gave them to the band, but none of 11 deeper ones. With their electrons kept, their levels moved by 0.05 eV (root mean square; 3% of r²SCAN's gap). ", "lab_check": "We found no measured thermodynamic level or formation energy of this defect in an amorphous film, so those and their trends with composition are unchecked. In crystalline ZnO, r²SCAN makes H on an O site a shallow donor, as is observed. Five of hydrogen's harmonic wavenumbers in crystalline ZnO and In₂O₃ were 5.3% from measured ones in r²SCAN (root mean square, with the stretches' anharmonicity taken out), which just misses our bar of 5%. This defect's two were 8% low and 5% high. HSE06's gap of amorphous InGaZnO₄ is 21% under measured ones, and DD-PBE0's and HISS's are 8 to 9% over.", "cell": {"atoms": "In48 Ga12 Zn12 O102", "side_Å": 13.18, "film's_density_g/cm³": 6.37}, "site": "cell 3, site 166 (In2GaZn), an O that was chosen at random, apart from its cell's others", "that_O_in_the_perfect_film": {"its_metals_(and_how_many_O_each_has)": "Ga at 2.00 Å (5 O), Zn at 2.07 Å (5 O), In at 2.27 Å (6 O), In at 2.30 Å (6 O)", "Bader_charge_e": -1.33, "electron's_potential_energy_over_the_mean_at_O_eV": 0.46, "atoms_within_3.5_Å_xyz": "O 0.00 0.00 0.00; Ga -0.37 1.47 -1.30; Zn -1.89 0.01 0.84; In -0.49 -1.58 -1.56; In 1.94 0.92 0.80; O 1.22 2.25 -0.62; In 0.19 -1.85 1.89; O -2.05 1.77 -0.39; O -0.92 -0.05 2.59; O -2.43 -1.06 -0.90; O -0.24 -2.86 0.04; O -0.64 0.23 -2.79; O 1.96 -0.72 2.19; O 3.00 -0.65 -0.29; O 1.40 -1.53 -2.47"}, "cell's_gap_eV": {"r²SCAN": 1.34, "HSE06": 2.36, "DD-PBE0": 3.12, "HISS": 3.26, "HSE06, relaxed": 2.43}, "calculated_static_permittivity_in_the_correction": 14.0, "charges": [{"charge": "+1", "starting_structures": "24", "hydrogen_is": "H on metal", "hydrogen": [{"nearest_O_Å": 2.477, "its_metals": "Ga at 1.79 Å (4 O), Zn at 2.21 Å (4 O), In at 2.28 Å (5 O)", "Bader_charge_e": -0.53}], "from_the_chosen_site_Å": 0.26, "film's_change": {"furthest_move": "In by 0.27 Å"}, "atoms_within_3.5_Å_xyz": "H 0.00 0.00 0.00; Ga -0.31 1.38 -1.09; Zn -1.92 -0.15 1.10; In -0.46 -1.71 -1.44; O 1.32 2.06 -0.40; O -1.94 1.64 -0.10; O -0.60 0.15 -2.59; O -2.33 -1.11 -0.64; In 2.27 0.99 1.09; O -0.16 -2.76 0.31; O -0.82 -0.13 2.69; In 0.33 -1.98 2.26; O 1.47 -1.54 -2.23; O 3.11 -0.64 -0.08; O 2.03 -0.73 2.36", "H's_wavenumbers_cm⁻¹": [1180, 903, 773], "formation_energy_eV": {"r²SCAN": 2.7, "HSE06": 2.66, "DD-PBE0": 3.0, "HISS": 3.25, "HSE06, relaxed": 2.7}, "of_which_the_images'_correction_in_r²SCAN_eV": 0.09, "to_add_for_a_free_energy_eV": {"for its H, against 0.05 bar of H₂": {"100 °C": 0.29, "250 °C": 0.41}, "note": "Those two gases can't be in equilibrium together. In H₂, water sets a far lower potential for O, which wasn't calculated."}}, {"charge": "0", "starting_structures": "6, of which 2 trapped their charge elsewhere in the film and 4 gave electrons to the conduction band"}, {"charge": "−1", "starting_structures": "108, of which 90 gave electrons to the conduction band, 1 went to another place or bonding and 3 trapped their charge elsewhere in the film", "hydrogen_is": "H on metal", "hydrogen": [{"nearest_O_Å": 2.389, "its_metals": "In at 1.87 Å (5 O), In at 1.97 Å (5 O)", "Bader_charge_e": -0.45}], "trapped_electrons": {"of_the_highest_filled_level": "In with 3 O has 25% (and gains 0.74 e), In with 5 O has 11% (and gains 0.32 e)", "closest_of_those_metals": "In–In at 2.85 Å, against 3.48 in the perfect film"}, "from_the_chosen_site_Å": 0.88, "film's_change": {"furthest_move": "O by 1.65 Å", "move_over_0.5_Å": "3 O, 1 Zn and 2 In", "bonds_broken": "4 In–O and 2 Zn–O", "bonds_made": "2 In–O and 2 Zn–O"}, "atoms_within_3.5_Å_xyz": "H 0.00 0.00 0.00; In 0.04 -1.06 1.54; In -0.78 -0.90 -1.58; O -0.13 2.36 0.33; O -0.53 -2.44 -0.17; O 1.79 0.35 2.00; O -2.65 -0.27 -0.76; O -1.25 0.56 2.43; O 1.10 -0.67 -2.51; O 2.79 0.35 -0.46; Ga -0.89 2.43 -1.32; In 1.97 2.12 0.64; O -0.95 1.12 -2.69; Zn -2.78 -0.30 1.35; In 3.08 -1.11 1.12; O -1.95 -2.01 2.06; O 1.52 -2.41 2.01", "H's_wavenumbers_cm⁻¹": [1339, 1207, 598], "trapped_electrons'_Kohn–Sham_level_eV": {"r²SCAN": 0.04, "HSE06": -0.44, "DD-PBE0": -1.12, "HISS": -0.87, "HSE06, relaxed": -0.59}, "formation_energy_eV": {"r²SCAN": 4.82, "HSE06": 4.63, "DD-PBE0": 4.33, "HISS": 4.81, "HSE06, relaxed": 4.57}, "of_which_the_images'_correction_in_r²SCAN_eV": 0.06, "to_add_for_a_free_energy_eV": {"note": "Those two gases can't be in equilibrium together. In H₂, water sets a far lower potential for O, which wasn't calculated."}}], "level_(+1/−1)_from_the_conduction_edge_eV": {"r²SCAN": 1.06, "HSE06": 0.98, "DD-PBE0": 0.66, "HISS": 0.78, "HSE06, relaxed": 0.93}, "stable_charge_at_the_conduction_edge,_before_any_hop": {"r²SCAN": "+1", "HSE06": "+1", "DD-PBE0": "+1", "HISS": "+1", "HSE06, relaxed": "+1"}, "those_methods_agree_on_it": true, "formation_energy_of_this_site's_vacancy_with_no_H,_before_any_settling_elsewhere,_by_charge_eV": {"+2": {"r²SCAN": 1.88, "HSE06": 2.08, "DD-PBE0": 2.76, "HISS": 3.17, "HSE06, relaxed": 2.15}}, "energy_of_filling_it_from_H₂,_for_each_H,_with_electrons_at_the_conduction_edge_eV": {"from charge +2 to +1": {"r²SCAN": 0.83, "HSE06": 0.59, "DD-PBE0": 0.24, "HISS": 0.09, "HSE06, relaxed": 0.55}}, "notes": ["At charge −1, in r²SCAN, the highest filled level lies over the conduction edge or within 0.3 eV of it, so in a larger cell the band may take its electrons.", "At charge −1, a start whose charge was trapped further off, and so doesn't count as this defect's, lay 0.1 eV lower in the search.", "At charge −1, the film doesn't go back once the defect is undone, but in r²SCAN stays 0.28 eV over where it began."], "note_on_the_runs": "A run of rough relaxations has up to four, with the time of all and the steps of the longest.", "run_times": ["rough r²SCAN relaxations of a search, in our DFT code, 14 runs (174 atoms): 46 to 350 s each on 8 vCPUs (AMD EPYC).", "relaxations with a learned potential, and not DFT (174 atoms): 7 s on one shared H100.", "rough r²SCAN relaxations of a search, in our DFT code, 44 runs (174 atoms): 170 to 2,329 s each on 4 vCPUs (AMD EPYC, AMD EPYC 9755, Intel Xeon).", "r²SCAN relaxation and single point, in our DFT code, 4 runs (174 atoms): 209 to 400 s each on 8 vCPUs (AMD EPYC, AMD EPYC 9755).", "single points in HSE06, DD-PBE0, HISS, with the search for lower states, in our DFT code, 2 runs (174 atoms): 44 to 57 s each on one H200.", "HSE06 relaxation and single point, in our DFT code, 2 runs (174 atoms): 23 to 31 s each on one H200.", "r²SCAN force constants by finite differences, in our DFT code, 3 runs (174 atoms): 291 to 410 s each on 8 vCPUs (AMD EPYC, AMD EPYC 9755).", "single points in HSE06, DD-PBE0, HISS, with the search for lower states, in our DFT code (174 atoms): 46 s on one H100.", "HSE06 relaxation and single point, in our DFT code (174 atoms): 26 s on one H100.", "the molecule O₂ in each method, in our DFT code (2 atoms): 58 s on one H200.", "the molecule H₂ in each method, in our DFT code (2 atoms): 136 s on one H200.", "single points in r²SCAN, HSE06, DD-PBE0, HISS, with the search for lower states, in our DFT code (174 atoms): 149 s on one H200.", "single points in HSE06, with the search for lower states, in our DFT code (174 atoms): 43 s on one H200."]}